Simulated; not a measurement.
{"formula": "Sr2BiNiO6", "space_group": "I4/m", "property": "electric field gradients and quadrupole couplings", "method": {"name": "r²SCAN+U (U = 2.4 eV on Ni)", "program": "our DFT code", "known_error": "In our tests on 74 crystals, none a known magnet or with a U, 83 quadrupole couplings lay typically 10% from the measured ones, but small ones can be far off, and in four salts with nearly degenerate d orbitals Fe's Mössbauer splittings were mostly 1.6 to 3 times too large."}, "notes": ["The gradients are for atoms at rest. Vzz is the tensor's principal value of largest size. A coupling is the size of eQVzz/h, for the isotope's tabulated quadrupole moment Q (Stone, IAEA, INDC(NDS)-0833, 2021, and for Bi arXiv:2503.19488). A site's number counts its element's sites in the structure's order. The gradients are calculated with harder PAW data than usual, which can change the gradients at elements other than Bi by about a tenth.", "Spin–orbit coupling is left out, which can move the gradients at and beside Bi. In our tests it moved some heavy elements' by next to nothing, and Bi's in Bi₂Se₃ by over half.", "The gradient at Ni is less sure than the known error says. In our repeats of gradients over 0.3 × 10²¹ V/m² that passed our other checks, our DFT code's and VASP's sizes differed by over a quarter at 17 of 48 sites of Ni and 12 of 44 of Ir, against 4% of all others.", "The gradients are those of the magnetic state, whose order, uneven filling of the orbitals or slight distortion can give a site a gradient or an asymmetry that the structure's symmetry forbids. Where it makes a site's atoms differ, the largest is given. An NQR line leaves out the hyperfine field of that order, which would split it.", "The remaining notes are on the crystal's structure and ground state.", "In our tests on oxides, the gap in r²SCAN with a U missed measured ones by 0.5 eV on average, and was about as often too wide as too narrow.", "r²SCAN+U can choose the wrong magnetic order, or give one to a crystal that really has none."], "caution": "The crystal's structure or ground state is in some doubt; see the notes after the results.", "values": {"sites": {"Sr": {"Vzz_1e21_V_per_m2": -5.53, "asymmetry": 0.0, "isotope": "87Sr", "quadrupole_coupling_size_MHz": 40.8, "highest_NQR_line_MHz": 6.79}, "Bi": {"Vzz_1e21_V_per_m2": -18.9, "asymmetry": 0.0, "Vzz_axis": "along c (towards a neighbouring O)", "isotope": "209Bi", "quadrupole_coupling_size_MHz": 193, "highest_NQR_line_MHz": 32.1}, "Ni": {"Vzz_1e21_V_per_m2": -0.74, "asymmetry": 0.0, "isotope": "61Ni", "quadrupole_coupling_size_MHz": 2.9, "highest_NQR_line_MHz": 1.45}, "O1": {"Vzz_1e21_V_per_m2": 13.5, "asymmetry": 0.0, "isotope": "17O", "quadrupole_coupling_size_MHz": 8.35, "highest_NQR_line_MHz": 2.5}, "O2": {"Vzz_1e21_V_per_m2": 13.9, "asymmetry": 0.14, "isotope": "17O", "quadrupole_coupling_size_MHz": 8.59, "highest_NQR_line_MHz": 2.57}}}, "structure": {"cell": {"a": 5.524, "c": 8.447}, "sites": [["Sr", "4d", 0, 0.5, 0.25], ["Bi", "2a", 0, 0, 0], ["Ni", "2b", 0, 0, 0.5], ["O", "4e", 0, 0, 0.2448], ["O", "8h", 0.2052, 0.322, 0]], "relaxed_in": "r²SCAN+U (U = 2.4 eV on Ni)", "starting_structure": "a calculated one from the Alexandria database"}, "ground_state": {"method": "r²SCAN+U", "program": "our DFT code", "energy_above_hull_meV_per_atom": 57, "magnetic_order": "ferromagnetic"}, "notes_on_the_results": {"notes": ["By Löwdin's projections, Bi's p orbital along the axis of Vzz holds 0.57 electrons, and the two across it 0.56 each on average. These counts move charge from anions to cations, so they compare only between sites with like neighbours, and to about 0.03 electron. In our tests an imbalance of under 0.2 electron followed the gradient poorly.", "The remaining notes are on the crystal's structure and ground state.", "The gap depends on the magnetic order: on the k-points of the final runs in r²SCAN+U, an order with opposed spins at +1.9 meV per Ni has a gap about 0.5 eV wider than the given order's.", "The electrons with a U may settle in several states, and this is the lowest that a search found in this cell."]}, "run_times": {"this_property": ["Our DFT code, r²SCAN+U single point with electric field gradients (10 atoms, 432 k-points, spin-polarised, 800 eV cutoff): 31 s on 16 vCPUs (AMD EPYC).", "Our DFT code, r²SCAN+U single point (10 atoms, 432 k-points, spin-polarised): 23 s on 16 vCPUs (AMD EPYC).", "Together these used 14 vCPU-minutes."]}}